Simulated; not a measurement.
{"step": "Ni(CO)4* → Ni(CO)3* + CO*", "covered_by": "CH3*, 5 in the cell, or 5.3 a nm²", "face": "NiAl(110)", "about": "Part of a network of reactions for the thermal atomic layer deposition of NiAl on itself. The slab was cut from the crystal at rev-vdW-DF2's lattice (a = 2.881 Å), and is 6.2 Å thick, with its lowest 50% of atoms held and Al and Ni outermost. In rev-vdW-DF2 it had the lowest surface energy of 8 endings of 5 low-index faces that aren't polar, each in its smallest cell, at chemical potentials midway between those of the film's equilibria with its two neighbouring solids. In rev-vdW-DF2's tests of this slab with Cl, CO and an adatom, a finer k-mesh than the energies' moved an energy of adsorption by up to 0.02 eV (1.2%), a wider cell (where the site was the same) by 0.01 eV (1.1%), and more held layers by 0.04 eV (2.9%), where the percentages are of those energies' mean size.", "method": "Plane-wave PAW DFT in our DFT code. rev-vdW-DF2 made the structures and vibrations, from starts that learned potentials proposed, and r²SCAN+rVV10, optB88-vdW and RPBE are single points on those structures. optB88-vdW is close kin to rev-vdW-DF2, so their agreement shows little. RPBE has no dispersion, so it binds large fragments too weakly, to the slab and to each other. A star marks what is adsorbed. Energies are electronic, with no zero-point energy unless they say so. PET-MAD ran with D3 dispersion. The slab is Al32Ni32, with its lowest 32 atoms held, in a cell of 0.94 nm² by 25 Å, with a dipole correction. Its k-mesh is 2×2 shifted for structures and 3×3 for energies, which are extrapolated from a Gaussian smearing of 0.2 eV. Each energy had a search for lower electronic states. rev-vdW-DF2's also tested for a magnet, and the other methods have spin only where it found one. In a bond or a structure the slab's atoms are marked (s) and the layer's (l), and z is from the slab's highest atom under the layer alone. Atoms count as bonded within 1.22 times the sum of their covalent radii plus 0.1 Å, and hollows of different stacking aren't told apart. Wavenumbers are with the slab held still, so by the reduced mass the stretch of a bond to one of its atoms is too low, by up to about half where that atom is much the lighter. The layer is held still too, so the stretch of a heavy atom's bond to one of its light atoms can be several times too low. The layer's copies are spectators, and whatever the equation names is added to them. Every structure has that same count, which stay whole on the slab but are arranged anew, and its energy is taken against the layer alone, as its own search arranged it, which needn't be the lowest way. What is added can squeeze the spectators into the rest of a small cell, which can cost more than on a wide face at this coverage. Only a metal atom that is added, bare or in a complex, may bond to spectators, and not if one of its ligands is their like. Any other bond to one counts as another species, and so as another step. Whether such a layer would form, or last at a process's temperature, isn't tested here. Each reactant and product is at its lowest found, in a cell of its own with the whole layer. But Ni(CO)4* was sought by landing the free molecule, so a lower form may lie behind a barrier. A path may pass through such a form, and the values still count from the given one.", "the_layer_alone_in_rev-vdW-DF2": {"copies_by_their_bonds": {"C to 1 Al and 2 Ni": 2, "C to 1 Al": 2, "C to 1 Al and 1 Ni": 1}}, "search": "The learned potential PET-MAD began 18 scans and 40 guesses with the bonds half made, tried tops in 64 further arrangements of the spectators, and refined the lowest. Another search began from a low pose of Ni(CO)4* that DFT had relaxed. DFT tried only the lowest few paths, and a lower one may exist. Moves between sites, of the spectators too, are taken to be faster than the step.", "known_errors": ["Against 15 barriers of small molecules on Ru, Rh, Ir and NiAl, derived from measurements (three are those of functionals that match molecular beams, one of them RPBE), the mean absolute error was 0.41 eV (46% of the mean size) in rev-vdW-DF2, 0.50 (55%) in r²SCAN+rVV10, 0.35 (39%) in optB88-vdW and 0.16 (18%) in RPBE. On average rev-vdW-DF2 put the 7 from the gas 0.56 eV (77%) too low, the 5 splittings on the surface 0.29 eV (31%) too low and the 3 recombinations 0.28 eV (22%) too high. In rev-vdW-DF2, 29 differences between them of over 0.2 eV (0.87 on average) were 58% off, and 86% had the right sign. So rev-vdW-DF2 missed our pass mark (0.2 eV and 25%, with differences under 50% off and 85% right in sign). RPBE met it. Trends between faces are barely tested. No measured case had a halogen, a precursor or a large ligand, or was on Mo or a silicide.", "In all 26 whole reactions that were checked against tabulated enthalpies (of metal halides, carbonyls and RuO₄), all four methods put the way from the gaseous precursor to the film too far uphill, by a mean 1.6 to 1.9 eV a molecule (47% to 57% of the mean size). Their spread doesn't show this error, and how it's shared among the steps is unknown.", "That check is of clean faces. Among spectators only two values were checked, water's binding among O on Ru and CO's barrier to burning among O on Rh (with 0.44 of a layer, against the measured 0.5), and the mean absolute error was 0.18 eV (20% of the mean size) in rev-vdW-DF2, 0.33 (37%) in r²SCAN+rVV10, 0.18 (21%) in optB88-vdW and 0.27 (30%) in RPBE. These are too few for a pass.", "A lower arrangement may exist. A fragment that is no step's reactant has seldom had such a start.", "Of 161 random states and tops on covered faces, a search twice as long from another seed found one lower by over 0.1 eV for 29 (18%), by 1.12 eV at most, and only a higher one for 25. It found one for 1 of the 2 that had none.", "In 14 random cases with no spin in the narrower cells, VASP's r²SCAN+rVV10 gave the saddles' heights over their two ends within 0.008 eV of this program's on average (1.0% of their mean size), and 0.04 eV at worst."], "outcome": "The top is a saddle that was converged on DFT's forces, with a negative curvature along its mode. DFT relaxations from its two sides gave the structures before and after it. Those could stop at 0.05 eV/Å, so either may be a shelf and no true minimum.", "top_above_the_reactants_eV": {"covered": {"rev-vdW-DF2": 0.17, "r²SCAN+rVV10": 0.19, "optB88-vdW": 0.13, "RPBE": 0.29, "range": "0.16 eV, 82% of their mean size (0.06 eV without RPBE)"}, "clean": {"rev-vdW-DF2": 0.0, "r²SCAN+rVV10": 0.0, "optB88-vdW": 0.0, "RPBE": 0.0}}, "top_above_the_free_molecule_eV": {"covered": {"rev-vdW-DF2": -1.48, "r²SCAN+rVV10": -1.83, "optB88-vdW": -1.52, "RPBE": 0.5, "range": "2.33 eV, 175% of their mean size (0.35 eV without RPBE)", "signs": "differ, but only by RPBE's"}, "clean": {"rev-vdW-DF2": -1.73, "r²SCAN+rVV10": -2.12, "optB88-vdW": -1.66, "RPBE": -0.39}}, "rise_of_the_top_from_the_clean_face_eV": {"rev-vdW-DF2": 0.24, "r²SCAN+rVV10": 0.29, "optB88-vdW": 0.14, "RPBE": 0.9, "range": "0.76 eV, 194% of their mean size (0.15 eV without RPBE)", "signs": "agree"}, "rates": {"about": "By transition-state theory, at kT/h over the highest in free energy of the top and the two sides, with no tunnelling, diffusion or count of equivalent paths. Where two fragments meet, a constant is per site, and is to be multiplied by both coverages. The adsorbate's atoms vibrate harmonically on a rigid slab, with imaginary modes and those under 50 cm⁻¹ raised to that, which understates the entropy of what is loosely bound. They leave out the layer's own vibrations and the entropy of its arrangements. The products apart have no energy here, so no rise to them is counted.", "°C": [200, 300, 400], "forward": {"rev-vdW-DF2_zero_point_change_to_the_top_eV": 0.0, "rev-vdW-DF2_prefactor_over_the_top_at_300_°C_per_s": "1.8e+12", "log10_rate_constant_per_s": {"rev-vdW-DF2": [10.4, 10.7, 11.0], "r²SCAN+rVV10": [10.2, 10.6, 10.8], "optB88-vdW": [10.9, 11.1, 11.3], "RPBE": [9.2, 9.7, 10.1], "range": [1.7, 1.4, 1.2], "range_without_RPBE": [0.7, 0.5, 0.5]}}, "from_the_gas": {"about": "Of an ideal gas that is trapped at every collision, and then either leaves or takes this step, on 15 sites a nm². It assumes a free way to where the path begins, which may be a ready hole in the layer, so the real chance may be orders of magnitude lower.", "collisions_per_site_and_s_at_10_Pa": [6200.0, 5600.0, 5200.0], "log10_chance_per_collision_if_the_way_in_is_free": {"rev-vdW-DF2": [0.0, 0.0, 0.0], "r²SCAN+rVV10": [0.0, 0.0, 0.0], "optB88-vdW": [0.0, 0.0, 0.0], "RPBE": [-12.0, -10.9, -10.1], "range": [12.0, 10.9, 10.1], "range_without_RPBE": [0.0, 0.0, 0.0]}}}, "in_rev-vdW-DF2": {"apart": {"Ni(CO)4*": "Ni to 2 Al and 2 Ni; C to 1 Ni (×2)"}, "along_the_path": {"before": {"eV_against_the_top_on_the_structures_mesh": -0.05, "parting_Ni1–C6_Å": 2.13, "bonded": "Ni to 2 Al and 2 Ni; C to 1 Ni (×2)"}, "top": {"eV_against_the_top_on_the_structures_mesh": 0.0, "parting_Ni1–C6_Å": 2.46, "bonded": "Ni to 2 Al and 2 Ni; C to 1 Ni (×2)"}, "after": {"eV_against_the_top_on_the_structures_mesh": -0.14, "parting_Ni1–C6_Å": 2.95, "bonded": "Ni to 2 Al and 2 Ni; C to 1 Ni; C to 2 Al and 2 Ni"}}, "at_the_top": {"bonds_to_the_slab_Å": {"Ni1–Ni(s)": [2.51, 2.52], "Ni1–Al(s)": [2.67, 2.69], "C4–Ni(s)": [1.83], "C6–Ni(s)": [1.77]}, "own_bonds_Å": {"Ni1–C2": 1.8, "C2–O3": 1.15, "Ni1–C4": 1.98, "C4–O5": 1.18, "C6–O7": 1.18, "Ni1–C8": 1.8, "C8–O9": 1.15}, "bader_charge_e": -1.13, "bader_charges_e": {"Ni1": 0.17, "C2": 0.88, "O3": -1.11, "C4": 0.71, "O5": -1.11, "C6": 0.65, "O7": -1.12, "C8": 0.92, "O9": -1.11}, "work_function_eV": {"the_layer_alone": 4.12, "with_it": 4.78}, "wavenumbers_cm-1": "26i 49 69 81 90 100 134 136 155 166 255 285 290 372 378 386 393 424 437 445 461 474 489 1795 1833 1976 2006", "to_the_nearest_spectators_Å": ["O5–H(l) 2.18", "O5–H(l) 2.27", "O7–H(l) 2.46"], "structure_Å": "Ni1 0.00 0.00 1.58; C2 -1.32 0.71 2.57; O3 -2.13 1.07 3.31; C4 1.35 1.45 1.56; O5 1.91 1.82 2.54; C6 -1.44 -1.98 1.29; O7 -1.75 -2.39 2.35; C8 1.01 -1.07 2.62; O9 1.60 -1.71 3.37; Al(s) 1.62 -1.09 -0.28; Al(s) -1.58 1.18 -0.21; Ni(s) -0.96 -1.36 -0.29; Ni(s) 1.03 1.40 -0.23; H(l) 3.92 1.25 1.92; H(l) 2.84 3.67 1.62; H(l) -4.16 -1.96 2.17"}}, "notes": ["The clean face's top is no saddle.", "In RPBE the reactant lies above the free molecule at this structure, so barriers and rates from that state mean little there."], "doubts": ["The barrier to getting through the layer from the gas has no estimate here, and may be what limits this step."], "run_times": ["a search for a fragment's layers with the learned potential PET-MAD (128 atoms): 3,520 s on 16 vCPUs (AMD EPYC).", "anneals by molecular dynamics, and relaxations with a learned potential, and not DFT (84 atoms): 90 s on one shared H100.", "relaxations with a learned potential, and not DFT (84 atoms): 2 s on one shared H100.", "rev-vdW-DF2 relaxation of a slab in our DFT code, 5 runs (84 atoms): 40 to 156 s each on 16 vCPUs (AMD EPYC, Intel Xeon).", "rev-vdW-DF2 single point on a slab in our DFT code, with a search for lower electronic states, 4 runs (84 to 93 atoms): 19 to 414 s each on 16 vCPUs (AMD EPYC, Intel Xeon).", "a search for a fragment's poses with the learned potential PET-MAD (73 atoms): 738 s on 16 vCPUs (AMD EPYC).", "a search for a step's saddles with the learned potential PET-MAD, 3 runs (73 to 93 atoms): 2,442 to 3,683 s each on 16 vCPUs (AMD EPYC, Intel Xeon).", "a search for a fragment's poses among spectators with the learned potential PET-MAD (93 atoms): 578 s on 16 vCPUs (Intel Xeon).", "rev-vdW-DF2 search for a saddle and its ends in our DFT code, with the learned potential PET-MAD choosing the steps, 2 runs (93 atoms): 512 to 2,392 s each on 16 vCPUs (Intel Xeon).", "r²SCAN+rVV10 single point on a slab in our DFT code, with a search for lower electronic states, 2 runs (84 to 93 atoms): 84 to 360 s each on 16 vCPUs (Intel Xeon).", "optB88-vdW single point on a slab in our DFT code, with a search for lower electronic states, 2 runs (84 to 93 atoms): 34 to 35 s each on 16 vCPUs (AMD EPYC).", "RPBE single point on a slab in our DFT code, with a search for lower electronic states, 2 runs (84 to 93 atoms): 31 to 58 s each on 16 vCPUs (AMD EPYC, Intel Xeon).", "rev-vdW-DF2 force constants of an adsorbate by finite differences in our DFT code, 2 runs (93 atoms): 411 to 889 s each on 16 vCPUs (Intel Xeon)."]}